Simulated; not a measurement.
{"formula": "C17H17O5P", "space_group": "P2_1", "property": "spin–orbit splittings at the band edges", "method": {"name": "r²SCAN with spin–orbit coupling", "program": "dft", "known_error": "In our tests on 11 semiconductors with no atom heavier than tellurium, r²SCAN's split-off energies were typically 5% under the measured ones (in Carrier and Wei, arXiv:cond-mat/0403409), while its gaps are usually too narrow, and its spin splittings have had only one test against measurement (Sakano et al., arXiv:1205.3005)."}, "notes": ["The bands, and so the gap, were made self-consistent with spin–orbit coupling, with no atom moved.", "Coordinates of k are in the reciprocal axes of the conventional cell.", "The remaining notes are on the crystal's structure and ground state.", "In a crystal of molecules, the gap in r²SCAN+rVV10 was typically 35 to 45% narrower than by G₀W₀ in our tests."], "values": {"r²SCAN_gap_without_the_coupling_eV": 2.12, "r²SCAN_gap_with_the_coupling_eV": 2.12, "valence_top_at": "zone-boundary point k = (0.5, 0, 0)", "conduction_bottom_at": "near k = (0.5, 0.25, −0.5)", "valence_spin_splitting_meV": 0, "valence_spin_splitting_coefficient_α_eV_Å": "under 0.05", "conduction_spin_splitting_meV": 0}, "structure": {"cell": {"a": 10.508, "b": 7.091, "c": 10.513, "beta": 104.83}, "sites": [["C", "2a", -0.0013, 0, 0.1122], ["C", "2a", 0.0893, 0.4295, 0.2957], ["C", "2a", 0.2426, 0.234, 0.8383], ["C", "2a", 0.2674, 0.0178, 0.4404], ["C", "2a", 0.2665, 0.0518, 0.5701], ["C", "2a", 0.2988, 0.7681, 0.0264], ["C", "2a", 0.3022, 0.2576, 0.9821], ["C", "2a", 0.322, 0.7712, 0.902], ["C", "2a", 0.3322, 0.1409, 0.375], ["C", "2a", 0.3343, 0.2075, 0.6367], ["C", "2a", 0.3419, 0.2371, 0.7754], ["C", "2a", 0.3977, 0.2979, 0.4401], ["C", "2a", 0.4007, 0.3296, 0.5709], ["C", "2a", 0.4026, 0.7598, 0.1407], ["C", "2a", 0.4471, 0.2674, 0.9987], ["C", "2a", 0.4514, 0.7712, 0.8886], ["C", "2a", 0.4701, 0.2602, 0.8736], ["H", "2a", 0.0604, 0.5194, 0.9882], ["H", "2a", 0.0443, 0.5762, 0.8186], ["H", "2a", 0.0723, 0.709, 0.5241], ["H", "2a", 0.0752, 0.2955, 0.3402], ["H", "2a", 0.0983, 0.0504, 0.1208], ["H", "2a", 0.1012, 0.5277, 0.6061], ["H", "2a", 0.1402, 0.5265, 0.3726], ["H", "2a", 0.1441, 0.4105, 0.2217], ["H", "2a", 0.1984, 0.7693, 0.0355], ["H", "2a", 0.2155, 0.8958, 0.3904], ["H", "2a", 0.2169, 0.9543, 0.6207], ["H", "2a", 0.2403, 0.7717, 0.8148], ["H", "2a", 0.3296, 0.1178, 0.2725], ["H", "2a", 0.3825, 0.7506, 0.2366], ["H", "2a", 0.4468, 0.3962, 0.3893], ["H", "2a", 0.4506, 0.4524, 0.6213], ["H", "2a", 0.4706, 0.7724, 0.792], ["P", "2a", 0.0723, 0.2145, 0.7632], ["O", "2a", -0.0053, 0.2998, 0.8603], ["O", "2a", 0.0335, 0.2998, 0.6299], ["O", "2a", 0.0416, -0.0014, 0.7686], ["O", "2a", 0.1329, 0.656, 0.6017], ["O", "2a", 0.2458, 0.2683, 0.0695]], "relaxed_in": "r²SCAN+rVV10", "starting_structure": "a measured one from the Crystallography Open Database"}, "ground_state": {"method": "r²SCAN+rVV10", "program": "dft", "energy_above_hull_meV_per_atom": 202, "magnetic_order": "none"}, "notes_on_the_results": {"notes": ["Without the coupling, neither edge is a threefold level that lies clear of the other bands, so no split-off energy is given.", "Spins at the valence edge: the band's two branches lie within 1 meV of each other. Near the zone-boundary point k = (0.5, 0, 0) they have no splitting that is linear in k, or one with a coefficient under 0.05 eV Å.", "Spins at the conduction edge: the band's two branches lie within 1 meV of each other. The edge is a valley away from the k-points at which time reversal makes them meet, so it has no linear coefficient.", "The remaining notes are on the crystal's structure and ground state.", "Its volume ends 8% smaller than in the measured structure from which it began. The calculation leaves out thermal and zero-point expansion."]}, "run_times": {"this_property": ["r²SCAN single point, 2 runs (80 atoms): 11 s (18 k-points) and 44 s (54 k-points) on 16 vCPUs.", "r²SCAN single point with band energies, 2 runs (80 atoms, 18 k-points): 66 s (bands at 52 k-points) and 85 s (bands at 31 k-points) on 16 vCPUs (Intel Xeon).", "r²SCAN+SOC single point with band energies (80 atoms, 18 k-points, with a search for the band edges over many further k-points): 6.6 min on 16 vCPUs (Intel Xeon).", "Together these used 2.7 vCPU-hours."]}}